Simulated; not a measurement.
{"formula": "MoTe2", "space_group": "P6_3/mmc", "property": "band gap", "method": {"name": "HSE06, without phonons or spin–orbit coupling, but for the values that name the coupling", "program": "dft", "known_error": "In our tests on 150 semiconductors to which it gave 1 to 4 eV, HSE06 missed the measured gap by 0.3 eV on average, and was up to about 1 eV too narrow in ionic ones."}, "notes": ["HSE06's band edges were sought on its k-mesh, at points where the ground state's bands lie at or near their edges, and where its own levels pointed to a narrower gap. So a place that symmetry doesn't fix is usually taken from those bands, and is only rough.", "The change that spin–orbit coupling makes to the gap is from HSE06 made self-consistent with it.", "In our tests on 16 gaps under 4 eV, HSE06 with the coupling was 0.2 eV narrower than measured on average, and it can be 1 eV narrower in an ionic crystal.", "Coordinates of k are in the reciprocal axes of the conventional cell."], "structure": {"cell": {"a": 3.542, "c": 14.18}, "sites": [["Mo", "2c", "1/3", "2/3", 0.25], ["Te", "4f", "1/3", "2/3", 0.6234]], "relaxed_in": "r²SCAN+rVV10", "starting_structure": "a measured one from the Crystallography Open Database"}, "values": {"band_gap_eV": 1.19, "gap_type": "indirect", "valence_top_at": "Γ", "conduction_bottom_at": "near k = (0.2, 0.2, 0)", "least_direct_gap_eV": 1.4, "least_direct_gap_at": "K", "band_gap_with_spin_orbit_eV": 1.14, "least_direct_gap_with_spin_orbit_eV": 1.26}, "measured": ["The measured band gap is 0.88 eV, an indirect gap, at 300 K, by optical transmission spectroscopy, on flakes of a single crystal, taken here to be of the form with space group P6_3/mmc (Gutiérrez Lezama et al., arXiv:1407.1219, 2014).", "The measured least direct gap is about 1.06 eV, as the A exciton's energy, at an unstated temperature, by spectroscopic ellipsometry, on exfoliated multilayer flakes (Munkhbat et al., ACS Photonics, 2022).", "A measured gap includes the effects of vibrations and of spin–orbit coupling, which usually narrow it, and an optical one is lower again by the exciton's binding. Where the gap is indirect, a value that isn't said to be direct or indirect may be the lowest direct gap.", "Measured: band gap 1.0 eV (2H, bulk, indirect).", "Measured: band gap 1.0 eV (2H, indirect, bulk).", "Measured: smallest direct gap 1.06 eV (spectroscopic ellipsometry)."], "ground_state": {"method": "r²SCAN+rVV10", "program": "dft", "energy_above_hull_meV_per_atom": 0, "band_gap_eV": 0.87, "band_gap_with_spin_orbit_eV": 0.85, "magnetic_order": "none"}, "run_times": {"this_property": ["HSE06 single point with band energies, 2 runs (6 atoms): 9 s (50 k-points, bands at 1 k-point) and 33 s (128 k-points, bands at 2 k-points) on 16 vCPUs.", "HSE06 single point (6 atoms, 128 k-points): 20 s on 16 vCPUs (Intel Xeon).", "HSE06+SOC single point with band energies (6 atoms, 50 k-points, bands at 1 k-point): 2.0 min on 16 vCPUs (AMD EPYC).", "Together these used 49 vCPU-minutes."]}}